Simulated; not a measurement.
{"formula": "Ba2AuZn", "space_group": "Amm2", "property": "optical response and colour of a metal", "method": {"name": "r²SCAN", "program": "dft", "known_error": "In our tests on 21 metals, its reflectance near 633 nm missed the measured one by 4 percentage points in the median, but by 19 to 28 in copper, TiN and AuAl₂, and in an earlier test by 38 in VN."}, "notes": ["The spectrum is that of independent particles, without local fields or spin–orbit coupling. The free electrons' damping isn't calculated, but taken as 0.1 eV. The transitions between bands are smeared by 0.1 eV, and their lifetimes, which would smooth peaks and dips, are left out.", "A reflectance is a flat surface's at normal incidence, and the colour is that of its mirror reflection in daylight. They and ε are means over polarisations. The film is free-standing and has that mean ε, and the sunlight is AM1.5G. The sphere is far smaller than the wavelength, and a value for a range is a mean over photon energy.", "r²SCAN puts the filled d bands of Au too high, so any transitions from them begin too low, in a true metal by some tenths of an eV.", "The lowest plasmon is taken as the first energy at which ε₁ rises through zero with an ε₂ under 2, or under 5 if that zero is sharp. The strongest peak of energy loss can lie far higher."], "caution": "The crystal's structure or ground state is in some doubt; see the notes after the results.", "values": {"unscreened_plasma_energy_of_free_electrons_eV": 3.22, "least_unscreened_plasma_energy_over_polarisations_eV": 2.49, "polarisation_of_plasmon_and_onset": "along a", "lowest_plasmon_eV": 7.39, "interband_onset_eV": null, "reflectance_percent": {"450 nm": 40, "550 nm": 59, "633 nm": 69, "650 nm": 70}, "permittivity_at_633_nm": {"ε1": -9.0, "ε2": 8.0}, "interband_ε2": {"0.5 eV": 70, "0.75 eV": 48, "1 eV": 26, "1.25 eV": 23, "1.5 eV": 17, "2 eV": 7.3, "3 eV": 4.8, "5 eV": 5.7}, "plasmonic_quality_−ε1/ε2_at_633_nm": 1.1, "colour_CIELAB": {"L*": 82, "a*": 1, "b*": 18, "C*": 18}, "sunlight_absorbed_by_an_opaque_piece_percent": 38, "daylight_through_a_10_nm_film_percent": 51, "width_of_hyperbolic_range_eV": 0.0, "absorption_of_a_small_sphere_in_water_um2_per_um3": {"400 to 700 nm": 42, "700 to 1350 nm": 6.2}, "mean_interband_ε2_from_800_to_2500_nm": 35}, "structure": {"cell": {"a": 4.761, "b": 4.761, "c": 12.207}, "sites": [["Ba", "2a", 0, 0, 0], ["Ba", "2b", 0.5, 0, 0.2821], ["Au", "2a", 0, 0, 0.6974], ["Zn", "2b", 0.5, 0, 0.5847]], "relaxed_in": "r²SCAN", "starting_structure": "a calculated one from the Alexandria database"}, "ground_state": {"method": "r²SCAN", "program": "dft", "energy_above_hull_meV_per_atom": 18, "magnetic_order": "none"}, "notes_on_the_results": {"notes": ["The free electrons' plasma energy is 3.22 eV (3.8 along a, 3.2 along b and 2.5 along c). The plasmon is given for light polarised along a, where the crystal conducts best. That polarisation's ε₁ first rises through zero at 4.32 eV, but with an ε₂ of 3.3 that is too damped to count as a plasmon. With such a loss a zero counts only if its width is under a fifth of its energy, and this one's width is 1.35 eV. The lowest zero that is sharp, or has little loss, is the plasmon at 7.39 eV. By axis, the lowest plasmons are: 7.39 eV (a zero at 4.32 eV is too damped) along a, 7.50 eV (a zero at 3.15 eV is too damped) along b and 7.39 eV (a zero at 0.29 eV is too damped) along c.", "Up to 8 eV, the mean ε₂ of the transitions between bands has local peaks of 71 at 0.5 eV and 5.7 at 5.0 eV. For light polarised along a, the ε₂ of the transitions between bands is already over 1 at 0.3 eV, the lowest energy that is looked at, so no onset is given. A clear window, in which it stays under 1 just above the plasmon, is looked for only where the plasmon lies under 5 eV.", "At 633 nm, depending on the polarisation, it reflects 68% along a, 71% along b and 67% along c, a contrast of 5 points by the unrounded values.", "Between 0.5 and 5 eV, a small sphere of it in water absorbs with its most prominent peak at 3.95 eV, where its cross-section for each volume is 80 μm² per μm³ and ε is −2.4 + 3.0i for the polarisation that absorbs most. The sphere's plasmon needs ε₁ near −3.5 and a small ε₂.", "From 3.15 eV to 4.42 eV, ε₁ is negative for one polarisation and positive for another, and that is the widest of several such stretches. But to count as hyperbolic it has to be larger in size than ε₂ in both, and no such range is 0.05 eV wide. Within that stretch it comes nearest at 3.75 eV, where ε is −1.4 + 3.7i along a, 2.6 + 3.6i along b and −4.2 + 5.5i along c.", "The remaining notes are on the crystal's structure and ground state.", "Another structure of this formula, one from Alexandria in space group R3m, lies 12 meV per atom below the crystal."]}, "run_times": {"this_property": ["r²SCAN single point with independent-particle optics (4 atoms, 480 k-points, 240-point k-mesh for the optics, 75 bands, k·p interpolation between the k-points): 51 s on 4 vCPUs (AMD EPYC)."]}}